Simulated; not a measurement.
{"formula": "Zr2ZnN", "space_group": "Cmcm", "property": "phonon-limited electrical resistivity", "method": {"name": "Harmonic phonons and their coupling to the electrons by linear response in r²SCAN, without spin–orbit coupling, and then the Boltzmann equation, whose result our own script scales to the converged plasma energy", "program": "dft", "known_error": "In our tests it gave 0.35 to 1.6 times the measured resistivities of 37 compounds, and typically 0.85 times."}, "notes": ["The mesh of phonons stands for a supercell 12 Å wide. The electrons' smearing of 0.4 eV, with which the phonons were calculated, can hide a weak charge-density wave. For the sums over the Fermi surface, the phonons and their coupling were interpolated onto a much denser mesh.", "The resistivity that is given without an axis is the inverse of the conductivity's mean over directions, the mean free path is a mean too, and the plasma energy a root mean square.", "In our tests on 20 superconductors, λ in r²SCAN was typically 1.5 times the value inferred from experiment."], "caution": "Some of these results are doubtful; see the notes after them.", "structure": {"cell": {"a": 3.282, "b": 17.129, "c": 4.44}, "sites": [["Zr", "4c", 0, 0.106, 0.25], ["Zr", "4c", 0, 0.2902, 0.25], ["Zn", "4c", 0, 0.461, 0.25], ["N", "4c", 0, 0.6975, 0.25]], "relaxed_in": "r²SCAN", "starting_structure": "a calculated one, made by putting other elements into a structure from the Materials Project or the Crystallography Open Database and relaxing it with the learned potential PET-OMat"}, "values": {"resistivity_300K_microohm_cm": 75, "resistivity_by_axis_300K_microohm_cm": {"a": 48, "b": 130, "c": 89}, "resistivity_rise_300K_percent_per_K": 0.39, "resistivity_77K_microohm_cm": 11, "resistivity_of_8nm_wire_along_best_of_three_axes_300K_microohm_cm": 55, "current_weighted_mean_free_path_300K_nm": 3.1, "drude_lifetime_300K_fs": 6.5, "electronic_thermal_conductivity_by_wiedemann_franz_300K_W_per_m_K": 9.8, "plasma_energy_eV": 3.2, "plasma_energy_by_axis_eV": {"a": 4.2, "b": 2.4, "c": 2.7}, "root_mean_square_fermi_speed_1e6_m_per_s": 0.35, "states_of_both_spins_at_fermi_level_per_eV_per_atom": 0.49, "electron_phonon_coupling_lambda": 0.64, "transport_electron_phonon_coupling": 0.72, "phonon_energy_below_which_half_of_the_transport_coupling_lies_meV": 19, "phonon_energy_below_which_half_of_the_resistivity_at_77K_lies_meV": 12}, "ground_state": {"method": "r²SCAN", "program": "dft", "energy_above_hull_meV_per_atom": 27, "magnetic_order": "none"}, "notes_on_the_results": {"notes": ["In μΩ cm, the resistivity is 1207 times the transport coupling, λ_tr, over the square of the plasma energy in eV, times 0.92 for how fully 300 K excites the phonons, and times 0.95 for the rest: the current favours the states that scatter least, and the bands change within kT of the Fermi level. The rise with temperature and the value at 77 K are by Ziman's formula, which at 77 K lay 10 to 80% above the full Boltzmann equation in our tests.", "The wire is a square one along a, the best of three directions at right angles, whose walls scatter every electron diffusely. Wires in other directions may differ: in our two tests on cubic metals, they gave up to 7% more in NiAl, and about twice as much in ReO₃.", "The mean free path isn't scaled to the converged plasma energy, and its convergence with the mesh for the Fermi surface wasn't checked. With an eighth of the points on the mesh for the Fermi surface, the resistivity comes out within 1%, and the wire's differs by 1%. The full mesh's density of states is within 3% of the converged one. The phonons' own mesh wasn't refined. The phonons were calculated directly at none of the wavevectors that would double the primitive cell, so an instability there could be missed."]}, "run_times": {"this_property": ["r²SCAN single point, 2 runs (8 atoms): 10 s (80 k-points) and 29 s (825 k-points) on 4 vCPUs (Intel Xeon).", "r²SCAN relaxation (8 atoms, 336 k-points, 3 steps): 12 s on 16 vCPUs (Intel Xeon).", "r²SCAN DFPT electron–phonon coupling with its ground state, Boltzmann resistivity and Eliashberg equations (8 atoms, 405 k-points, 15-point q-mesh, 7,680-point fine k- and q-mesh): 20 min on 60 vCPUs (Intel Xeon).", "Together these used 21 vCPU-hours."]}}